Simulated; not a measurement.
{"formula": "MgAgZn2", "space_group": "I-4m2", "property": "electric field gradients and quadrupole couplings", "method": {"name": "r²SCAN", "program": "dft", "known_error": "In our tests on 74 crystals, 83 quadrupole couplings of various elements lay typically 10% from the measured ones, and within 25% four times in five, though small ones can be far off."}, "notes": ["The gradients are for atoms at rest. Vzz is the tensor's principal value of largest size. A coupling is the size of eQVzz/h, for the isotope's tabulated quadrupole moment Q (Stone, IAEA, INDC(NDS)-0833, 2021). A site's number counts its element's sites in the structure's order."], "caution": "Some of these results are doubtful; see the notes after them.", "values": {"sites": {"Mg": {"Vzz_1e21_V_per_m2": 0.42, "asymmetry": 0.0, "isotope": "25Mg", "quadrupole_coupling_size_MHz": 2.04, "highest_NQR_line_MHz": 0.613}, "Ag": {"Vzz_1e21_V_per_m2": 0.64, "asymmetry": 0.0}, "Zn1": {"Vzz_1e21_V_per_m2": 0.65, "asymmetry": 0.0, "Vzz_axis": "along c", "isotope": "67Zn", "quadrupole_coupling_size_MHz": 1.92, "highest_NQR_line_MHz": 0.575}, "Zn2": {"Vzz_1e21_V_per_m2": 1.24, "asymmetry": 0.0, "Vzz_axis": "along c", "isotope": "67Zn", "quadrupole_coupling_size_MHz": 3.67, "highest_NQR_line_MHz": 1.1}}}, "structure": {"cell": {"a": 4.179, "c": 7.357}, "sites": [["Mg", "2a", 0, 0, 0], ["Ag", "2c", 0, 0.5, 0.25], ["Zn", "2b", 0, 0, 0.5], ["Zn", "2d", 0, 0.5, 0.75]], "relaxed_in": "r²SCAN", "starting_structure": "a calculated one from the Alexandria database"}, "ground_state": {"method": "r²SCAN", "program": "dft", "energy_above_hull_meV_per_atom": 78, "magnetic_order": "none"}, "notes_on_the_results": {"notes": ["At Mg and Ag, a coarser mesh of k-points may change the gradient by up to a quarter, or by 0.04 × 10²¹ V/m² where it is small.", "The remaining notes are on the crystal's structure and ground state.", "Another structure of this formula, one from OQMD in space group Pmmn, lies 36 meV per atom below the crystal."]}, "run_times": {"this_property": ["r²SCAN single point with electric field gradients (4 atoms, 16,000 k-points): 28 s on 16 vCPUs (Intel Xeon).", "r²SCAN single point with electric field gradients (4 atoms, 6,400 k-points): 44 s on 4 vCPUs (Intel Xeon).", "Together these used 10 vCPU-minutes."]}}